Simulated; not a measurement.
{"formula": "Ti2VPd", "space_group": "P4/mmm", "property": "magnetic moments under pressure", "method": {"name": "r²SCAN, from cells of slightly less and more volume with the shape and atoms relaxed, at 0 K", "program": "dft", "known_error": "In our tests of r²SCAN on three strongly magnetic metals, the net moment's fall with pressure was within 12% of the measured one in two of them, but three times too small in YFe₂, and in 29 crystals whose d ln m/d ln V was 1 or more, another meta-GGA found no magnetic order in half, and typically differed by a factor of two in the rest."}, "notes": ["The remaining notes are on the crystal's structure and ground state.", "A non-collinear magnetic order, of which none was calculated, may be lower.", "r²SCAN can give a metal moments that are too large, or that the real one lacks, and can choose the wrong order."], "caution": "The crystal's structure or ground state is in some doubt; see the notes after the results.", "values": {"log_moment_slope_with_log_volume": 4.04, "hydrostatic_bulk_modulus_GPa": 139}, "structure": {"cell": {"a": 3.129, "c": 6.278}, "sites": [["Ti", "2g", 0, 0, 0.2406], ["V", "1c", 0.5, 0.5, 0], ["Pd", "1d", 0.5, 0.5, 0.5]], "relaxed_in": "r²SCAN", "starting_structure": "a calculated one from the Open Quantum Materials Database"}, "ground_state": {"method": "r²SCAN", "program": "dft", "energy_above_hull_meV_per_atom": 0, "magnetic_order": "antiferromagnetic"}, "notes_on_the_results": {"notes": ["With 2% less and more volume (steps of 0.02 in ln V), and the shape and atoms relaxed, in the same magnetic order, the pressure changes by +2.91 and −2.66 GPa, which is a bulk modulus of 139 GPa. Each 1% of volume changes a by 0.38% and c by 0.25%.", "The integral of the spin density's size, which is 0.52 μB per atom, changes by −8.05% when squeezed and by +8.10% when stretched, so d ln m/d ln V is 4.04.", "The remaining notes are on the crystal's structure and ground state.", "In its magnetic order, a distortion strains the crystal by up to 0.2% and shifts atoms by up to 0.04 Å, which is averaged out in the structure that is given."]}, "run_times": {"this_property": ["r²SCAN relaxation in a fixed cell, 6 runs (16 atoms, 360 k-points, spin-polarised): from 38 s (1 step) to 1.8 min (4 steps) on 16 vCPUs (AMD EPYC), summing to 8.8 min."]}}